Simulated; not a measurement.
{"compound": "Hf(hmds)(C5H5)Cl2", "formula": "C11H23Cl2HfNSi2", "g_per_mol": 474.9, "ligands_with_charges_guessed_from_their_bond_lengths": {"hmds": "C[Si](C)(C)[N-][Si](C)(C)C, bound by 1 N in the start", "C5H5": "c1cc[cH-]c1, bound by 5 C in the start", "Cl": "[Cl-], bound by 1 Cl in the start"}, "crystal": "This packing is hypothetical. The start is the measured structure of Ti(hmds)(C5H5)Cl2 (Laurent and Legros, 1993, doi:10.1107/S0108270192007315; COD 2001884), with its Ti replaced by Hf. A real crystal of the compound, if there is one, may pack or join in another way, which would probably make it less volatile. As it's used here, it's in P-1 and is made of molecules, with 2 C11H23Cl2HfNSi2 in a primitive cell.", "method": "Plane-wave PAW DFT in VASP 6.6.1, at 520 eV, without spin–orbit coupling. rev-vdW-DF2 relaxed the crystal, with its cell and in its starting symmetry unless a mode at Γ proved clearly unstable, and the free molecule. r²SCAN-D4, r²SCAN+rVV10 and, in all but the dearest crystals, PBE0-D4 are single points on those structures. The compound is taken to stay this crystal and to evaporate whole: melting, other crystal forms, the loss of a ligand and decomposition weren't calculated, so a value doesn't show that it can be sublimed. Each molecule is in a cube that keeps it over 9 Å from its images, with a dipole correction. The crystal's k-mesh is 3×2×1 for its energies, in a primitive cell of 6.8×8.9×14.3 Å. PBE0's exact exchange is cut off at 7 Å in both phases. No larger or smaller molecule was tried in the vapour. Its vibrations weren't calculated, so it has no vapour pressure, and the crystal's stability is untested.", "known_errors": ["In a check against measurements, rev-vdW-DF2 met our marks for enthalpies and temperatures, but missed our mark for changes between like compounds. They're mostly halides, carbonyls, cyclopentadienyls and β-diketonates, with no amide or alkoxide. Some vibrations, single points and gases' shapes were redone after its first scores.", "On 69 measured crystals the enthalpy's mean error was 13% in rev-vdW-DF2, 13% in r²SCAN-D4, 19% in r²SCAN+rVV10 and 11% in PBE0-D4, with biases of +8%, +3%, +17% and +3%. Part of that is the measurements', as two of one compound differ by 13% on average, in the 39 that have several. In rev-vdW-DF2 the change between 92 like pairs was off by 14 kJ/mol (81% of its mean size), with the right sign in 40 of the 53 changes of 10 kJ/mol or more.", "On 29, the kelvins at which a measured pressure is reached were off by 8%, 12%, 8% and 12%, in that order of methods, and the pressures by a mean 1.0, 1.6, 1.0 and 1.7 powers of ten. For the 16 metal-organics, hypothetical packings included, log10 of the calculated pressure over the measured one averaged +1.2, +1.9, +0.1 and +2.4, and 9 M(acac)3's entropies of sublimation were 12 to 20% too high, which r²SCAN+rVV10's high enthalpies offset.", "Hypothetical packings were off by 24% in 25 enthalpies and 15% in 6 temperatures, in rev-vdW-DF2. The worst temperature, ZrBr4's, was off by -44%.", "A second DFT program, our DFT code, repeated 44 early crystals' static energies on the same structures. It differed by a mean 1.5% in r²SCAN+rVV10, but was always lower in rev-vdW-DF2: by 4 to 7% for compounds with carbon, and by up to 18% for halides.", "In small crystals, 680 eV (six tested) or finer grids (five) moved the static energies by 0.6% at most. Another 3 Å on the least vacuum and the mesh's least repeat (eleven) moved them by up to 0.3%, or 2% in SbI3. A larger cell for the vibrations moved six crystals' entropies by up to 1.6%, and their lowest optical modes by up to 7%, but in 39 whose first cell had forces of over 0.04 eV/Å it moved the entropy by up to 6%, and in 17 of those a low mode by 10 to 58%. ", "For a random 30 early molecules of over 35 atoms, a longer search of the gas's shapes, from another seed, gained at most 0.6 kJ/mol (0.3% of the static energy). "], "spin": {"net_unpaired_electrons": "0", "about": "No other spin of the crystal's own molecule was calculated."}, "sublimation": [{"change": "Hf(hmds)(C5H5)Cl2, crystal → Hf(hmds)(C5H5)Cl2, gas", "static_energy_kJ_per_mol": {"rev-vdW-DF2": 121.7, "r²SCAN-D4": 104.0, "r²SCAN+rVV10": 122.2, "PBE0-D4": 104.6, "range": "18.2 kJ/mol, 16% of their mean size"}, "enthalpy_at_298_K_kJ_per_mol_guessed_as_2RT_less": {"rev-vdW-DF2": 116.7, "r²SCAN-D4": 99.0, "r²SCAN+rVV10": 117.3, "PBE0-D4": 99.7, "range": "18.3 kJ/mol, 17% of their mean size"}}], "parts_of_the_first_static_energy_kJ_per_mol": {"parting_the_rigid_molecules_in_rev-vdW-DF2": 126.1, "their_relaxing_in_the_gas_in_rev-vdW-DF2": -4.5, "the_D4_term_of_r²SCAN-D4": 67.7, "the_D4_term_of_PBE0-D4": 114.0}, "in_rev-vdW-DF2": {"mean_bonds_Å": {"relaxed_crystal": {"Hf–Cl": 2.381, "Hf–N": 2.023, "Hf–C": 2.501}, "gas": {"Hf–Cl": 2.36, "Hf–N": 2.031, "Hf–C": 2.51}}, "crystal": {"density_g_per_cm3": 1.872, "short_contacts_between_molecules_Å": {"C···C": 3.24, "Cl···H": 2.8, "H···H": 2.24}, "space_group": "P-1", "hall_symbol": "-P 1", "cell_Å_and_degrees": [6.795, 8.883, 14.265, 83.044, 86.471, 80.634], "fractional_sites": "Hf 0.1092 0.2041 0.6689; Cl 0.9241 0.0057 0.7322; Cl 0.8464 0.3862 0.6009; Si 0.3144 0.1841 0.8738; Si 0.1372 0.5033 0.7843; N 0.1886 0.3012 0.7791; C 0.1402 0.1886 0.9815; C 0.5609 0.2440 0.8947; C 0.3835 0.9777 0.8493; C 0.2712 0.5692 0.8800; C 0.2249 0.6064 0.6701; C 0.8633 0.5672 0.8100; C 0.3839 0.0125 0.6116; C 0.2425 0.0339 0.5398; C 0.4592 0.1526 0.6124; C 0.2277 0.1872 0.4970; C 0.3605 0.2614 0.5423; H 0.0072 0.1386 0.9689; H 0.0880 0.3064 0.9988; H 0.2113 0.1225 0.0445; H 0.5512 0.3253 0.9477; H 0.6263 0.2965 0.8284; H 0.6675 0.1412 0.9188; H 0.2623 0.9263 0.8248; H 0.4282 0.9115 0.9173; H 0.5141 0.9611 0.7998; H 0.2501 0.5074 0.9506; H 0.2073 0.6907 0.8842; H 0.4325 0.5639 0.8636; H 0.1568 0.5800 0.6071; H 0.3887 0.5784 0.6599; H 0.1865 0.7313 0.6736; H 0.7686 0.5413 0.7561; H 0.8349 0.6923 0.8137; H 0.8163 0.5101 0.8789; H 0.4288 0.9060 0.6568; H 0.1603 0.9465 0.5221; H 0.5716 0.1732 0.6583; H 0.1301 0.2407 0.4405; H 0.3823 0.3806 0.5260"}, "gas": {"Hf(hmds)(C5H5)Cl2": {"search": "The learned potential OrbMol-v2 relaxed 24 shaken starts, with any groups turned, and no other isomer tried. DFT relaxed the shape that it has in the crystal's start, and the potential's lowest. They ended within 0.3 kJ/mol. One ring was then turned halfway to its next atom and it was relaxed again, which gained under 0.3 kJ/mol, if anything.", "ligand_atoms_at_bonding_distance": "Hf has 5 C and 2 Cl and 1 N", "dipole_D": 3.21, "structure_Å": "Hf 0.390 -0.494 0.482; Cl 2.460 0.494 1.043; Cl -0.682 -0.443 2.581; Si 0.189 1.571 -2.097; Si -2.220 1.414 -0.229; N -0.594 0.849 -0.682; C 0.433 3.412 -1.800; C -0.777 1.254 -3.688; C 1.896 0.847 -2.450; C -3.142 2.290 -1.623; C -3.324 -0.052 0.202; C -2.097 2.638 1.191; C 1.613 -2.242 -0.812; C 1.520 -2.771 0.506; C 0.300 -2.163 -1.349; C 0.154 -3.008 0.787; C -0.605 -2.621 -0.352; H 1.098 3.567 -0.936; H -0.509 3.943 -1.598; H 0.902 3.886 -2.678; H -1.617 1.944 -3.841; H -1.178 0.227 -3.713; H -0.096 1.363 -4.548; H 2.599 0.890 -1.609; H 2.317 1.464 -3.263; H 1.856 -0.186 -2.830; H -2.624 3.169 -2.033; H -4.094 2.645 -1.191; H -3.391 1.614 -2.454; H -2.968 -0.646 1.055; H -3.433 -0.717 -0.671; H -4.330 0.322 0.456; H -1.597 2.208 2.070; H -3.101 2.974 1.499; H -1.527 3.527 0.877; H 2.531 -1.940 -1.310; H 2.352 -2.918 1.191; H 0.027 -1.799 -2.337; H -0.252 -3.375 1.726; H -1.689 -2.660 -0.442"}}}, "run_times": ["r²SCAN single point on a molecule, to choose its spin, in VASP (40 atoms): 34 s on 16 vCPUs (AMD EPYC).", "rev-vdW-DF2 relaxation of a crystal and its cell in VASP (80 atoms): 1,639 s on 16 vCPUs (AMD EPYC).", "single points on a crystal, up to r²SCAN+rVV10, in VASP (80 atoms): 309 s on 16 vCPUs (AMD EPYC).", "single points on a crystal, up to PBE0, in VASP (80 atoms): 1,206 s on 16 vCPUs (AMD EPYC).", "rev-vdW-DF2 single point on a molecule in its crystal's shape, in VASP (40 atoms): 127 s on 16 vCPUs (AMD EPYC).", "a search of a molecule's shapes, with the learned potential OrbMol-v2 (40 atoms): 78 s on 8 vCPUs (Intel Xeon).", "rev-vdW-DF2 relaxation of a molecule in VASP, 3 runs (40 atoms): 724 to 1,506 s each on 16 vCPUs (AMD EPYC).", "single points on a molecule, up to r²SCAN+rVV10, in VASP (40 atoms): 289 s on 16 vCPUs (Intel Xeon).", "single points on a molecule, up to PBE0, in VASP (40 atoms): 182 s on 16 vCPUs (AMD EPYC)."]}